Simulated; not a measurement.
{"step": "Ru(C2H5)Cp(CO)2* → Ru(CH3CH)Cp(CO)2* + H*", "covered_by": "O*, 16 in the cell, or 10.1 a nm²", "abbreviations": {"Cp": "cyclopentadienyl, C5H5"}, "face": "Ru(0001)", "about": "Part of a network of reactions for the thermal atomic layer deposition of Ru on itself. The slab was cut from the crystal at rev-vdW-DF2's lattice (a = 2.711, c = 4.276 Å), and is 6.4 Å thick, with its lowest 50% of atoms held. In rev-vdW-DF2's tests of this slab with Cl, CO and an adatom, a finer k-mesh than the energies' moved an energy of adsorption by up to 0.01 eV (0.5%), a wider cell (where the site was the same) by 0.01 eV (0.6%), and more held layers by 0.07 eV (3.3%), where the percentages are of those energies' mean size.", "method": "Plane-wave PAW DFT in our DFT code. rev-vdW-DF2 made the structures and vibrations, from starts that learned potentials proposed, and r²SCAN+rVV10, optB88-vdW and RPBE are single points on those structures. optB88-vdW is close kin to rev-vdW-DF2, so their agreement shows little. RPBE has no dispersion, so it binds large fragments too weakly, to the slab and to each other. A star marks what is adsorbed. Energies are electronic, with no zero-point energy unless they say so. PET-MAD ran with D3 dispersion. The slab is Ru100, with its lowest 50 atoms held, in a cell of 1.59 nm² by 25 Å, with a dipole correction. Its k-mesh is 2×2 shifted for structures and 3×3 shifted for energies, which are extrapolated from a Gaussian smearing of 0.2 eV. Each energy had a search for lower electronic states. rev-vdW-DF2's also tested for a magnet, and the other methods have spin only where it found one. In a bond or a structure the slab's atoms are marked (s) and the layer's (l), and z is from the slab's highest atom under the layer alone. Atoms count as bonded within 1.22 times the sum of their covalent radii plus 0.1 Å, and hollows of different stacking aren't told apart. Wavenumbers are with the slab held still, so by the reduced mass the stretch of a bond to one of its atoms is too low, by up to about half where that atom is much the lighter. The layer is held still too, so the stretch of a heavy atom's bond to one of its light atoms can be several times too low. The layer's copies are spectators, and whatever the equation names is added to them. Every structure has that same count, which stay whole on the slab but are arranged anew, and its energy is taken against the layer alone, as its own search arranged it, which needn't be the lowest way. What is added can squeeze the spectators into the rest of a small cell, which can cost more than on a wide face at this coverage. Only a metal atom that is added, bare or in a complex, may bond to spectators, and not if one of its ligands is their like. Any other bond to one counts as another species, and so as another step. Whether such a layer would form, or last at a process's temperature, isn't tested here. Each reactant and product is at its lowest found, in a cell of its own with the whole layer. But Ru(C2H5)Cp(CO)2* was sought by landing the free molecule, so a lower form may lie behind a barrier. A path may pass through such a form, and the values still count from the given one.", "the_layer_alone_in_rev-vdW-DF2": {"copies_by_their_bonds": {"O to 3 Ru": 16}}, "search": "The learned potential PET-MAD began 18 scans and 40 guesses with the bonds half made, tried tops in 80 further arrangements of the spectators, and refined the lowest. DFT tried 2 of its lowest paths, and a lower one may exist. Moves between sites, of the spectators too, are taken to be faster than the step.", "known_errors": ["Against 15 barriers of small molecules on Ru, Rh, Ir and NiAl, derived from measurements (three are those of functionals that match molecular beams, one of them RPBE), the mean absolute error was 0.41 eV (46% of the mean size) in rev-vdW-DF2, 0.50 (55%) in r²SCAN+rVV10, 0.35 (39%) in optB88-vdW and 0.16 (18%) in RPBE. On average rev-vdW-DF2 put the 7 from the gas 0.56 eV (77%) too low, the 5 splittings on the surface 0.29 eV (31%) too low and the 3 recombinations 0.28 eV (22%) too high. In rev-vdW-DF2, 29 differences between them of over 0.2 eV (0.87 on average) were 58% off, and 86% had the right sign. So rev-vdW-DF2 missed our pass mark (0.2 eV and 25%, with differences under 50% off and 85% right in sign). RPBE met it. Trends between faces are barely tested. No measured case had a halogen, a precursor or a large ligand, or was on Mo or a silicide.", "In all 26 whole reactions that were checked against tabulated enthalpies (of metal halides, carbonyls and RuO₄), all four methods put the way from the gaseous precursor to the film too far uphill, by a mean 1.6 to 1.9 eV a molecule (47% to 57% of the mean size). Their spread doesn't show this error, and how it's shared among the steps is unknown.", "That check is of clean faces. Among spectators only two values were checked, water's binding among O on Ru and CO's barrier to burning among O on Rh (with 0.44 of a layer, against the measured 0.5), and the mean absolute error was 0.18 eV (20% of the mean size) in rev-vdW-DF2, 0.33 (37%) in r²SCAN+rVV10, 0.18 (21%) in optB88-vdW and 0.27 (30%) in RPBE. These are too few for a pass.", "A lower arrangement may exist. A fragment that is no step's reactant has seldom had such a start.", "Of 161 random states and tops on covered faces, a search twice as long from another seed found one lower by over 0.1 eV for 29 (18%), by 1.12 eV at most, and only a higher one for 25. It found one for 1 of the 2 that had none.", "In 14 random cases with no spin in the narrower cells, VASP's r²SCAN+rVV10 gave the saddles' heights over their two ends within 0.008 eV of this program's on average (1.0% of their mean size), and 0.04 eV at worst."], "outcome": "The top is a saddle that was converged on DFT's forces, with a negative curvature along its mode. DFT relaxations from its two sides gave the structures before and after it. Those could stop at 0.05 eV/Å, so either may be a shelf and no true minimum.", "top_above_the_reactants_eV": {"covered": {"rev-vdW-DF2": 1.25, "r²SCAN+rVV10": 1.28, "optB88-vdW": 1.38, "RPBE": 1.47, "range": "0.22 eV, 16% of their mean size (0.13 eV without RPBE)"}, "clean": {"rev-vdW-DF2": 0.29, "r²SCAN+rVV10": 0.25, "optB88-vdW": 0.35, "RPBE": 0.46}}, "top_above_the_free_molecule_eV": {"covered": {"rev-vdW-DF2": 0.02, "r²SCAN+rVV10": -0.51, "optB88-vdW": 0.15, "RPBE": 3.05, "range": "3.56 eV, 382% of their mean size (0.66 eV without RPBE)", "signs": "differ"}, "clean": {"rev-vdW-DF2": -2.53, "r²SCAN+rVV10": -3.06, "optB88-vdW": -2.29, "RPBE": 0.12}}, "rise_of_the_top_from_the_clean_face_eV": {"rev-vdW-DF2": 2.55, "r²SCAN+rVV10": 2.55, "optB88-vdW": 2.45, "RPBE": 2.93, "range": "0.48 eV, 18% of their mean size (0.10 eV without RPBE)", "signs": "agree"}, "rates": {"about": "By transition-state theory, at kT/h over the highest in free energy of the top and the two sides, with no tunnelling, diffusion or count of equivalent paths. Where two fragments meet, a constant is per site, and is to be multiplied by both coverages. The adsorbate's atoms vibrate harmonically on a rigid slab, with imaginary modes and those under 50 cm⁻¹ raised to that, which understates the entropy of what is loosely bound. They leave out the layer's own vibrations and the entropy of its arrangements. The products apart have no energy here, so no rise to them is counted.", "°C": [200, 300, 400], "forward": {"rev-vdW-DF2_zero_point_change_to_the_top_eV": -0.13, "rev-vdW-DF2_prefactor_over_the_top_at_300_°C_per_s": "2.6e+12", "log10_rate_constant_per_s": {"rev-vdW-DF2": [0.5, 2.6, 4.1], "r²SCAN+rVV10": [0.2, 2.4, 3.9], "optB88-vdW": [-0.9, 1.4, 3.1], "RPBE": [-1.9, 0.7, 2.4], "range": [2.4, 1.9, 1.7], "range_without_RPBE": [1.4, 1.2, 1.0]}}, "from_the_gas": {"about": "Of an ideal gas that is trapped at every collision, and then either leaves or takes this step, on 15 sites a nm². It assumes a free way to where the path begins, which may be a ready hole in the layer, so the real chance may be orders of magnitude lower.", "collisions_per_site_and_s_at_10_Pa": [5100.0, 4600.0, 4300.0], "log10_chance_per_collision_if_the_way_in_is_free": {"rev-vdW-DF2": [-7.2, -7.2, -7.2], "r²SCAN+rVV10": [-1.5, -2.5, -3.2], "optB88-vdW": [-8.6, -8.4, -8.2], "RPBE": [-39.4, -33.8, -29.9], "range": [37.9, 31.3, 26.7], "range_without_RPBE": [7.1, 5.9, 5.0]}}}, "in_rev-vdW-DF2": {"apart": {"Ru(C2H5)Cp(CO)2*": "Ru to 3 Ru; C to 3 Ru; O to 1 Ru; C to 1 Ru", "H*": "H to 3 Ru"}, "along_the_path": {"before": {"eV_against_the_top_on_the_structures_mesh": -0.54, "parting_C2–H3_Å": 1.09, "bonded": "Ru to 2 Ru; C to 1 Ru; C to 3 Ru; O to 1 Ru"}, "top": {"eV_against_the_top_on_the_structures_mesh": 0.0, "parting_C2–H3_Å": 1.52, "bonded": "Ru to 3 Ru; C to 1 Ru (×2); H to 1 Ru; C to 3 Ru; O to 1 Ru"}, "after": {"eV_against_the_top_on_the_structures_mesh": -0.39, "parting_C2–H3_Å": 2.35, "bonded": "Ru to 3 Ru; C to 1 Ru (×2); H to 3 Ru; C to 3 Ru; O to 1 Ru"}}, "at_the_top": {"bonds_to_the_slab_Å": {"Ru1–Ru(s)": [2.76, 2.81, 2.82], "C2–Ru(s)": [2.21], "H3–Ru(s)": [1.69], "C19–Ru(s)": [1.97], "C21–Ru(s)": [2.1, 2.17, 2.18], "O22–Ru(s)": [2.19]}, "own_bonds_Å": {"Ru1–C2": 2.15, "C2–C5": 1.52, "Ru1–C9": 2.22, "Ru1–C11": 2.24, "C9–C11": 1.44, "Ru1–C13": 2.32, "C11–C13": 1.43, "Ru1–C15": 2.33, "C13–C15": 1.42, "Ru1–C17": 2.26, "C9–C17": 1.43, "C15–C17": 1.43, "Ru1–C19": 2.18, "C19–O20": 1.18, "Ru1–C21": 2.0, "C21–O22": 1.25}, "bader_charge_e": -0.17, "bader_charges_e": {"Ru1": 0.69, "C2": -0.25, "C5": 0.03, "C9": -0.09, "C11": -0.1, "C13": -0.07, "C15": -0.09, "C17": -0.07, "C19": 0.76, "O20": -1.08, "C21": 0.42, "O22": -1.02}, "work_function_eV": {"the_layer_alone": 6.42, "with_it": 4.97}, "wavenumbers_cm-1": "757i 58 78 88 94 117 130 155 170 232 239 268 275 293 305 316 329 335 342 379 398 427 452 461 524 555 569 572 586 815 816 827 856 872 933 944 954 966 1001 1007 1012 1024 1054 1063 1117 1251 1253 1341 1353 1358 1412 1419 1426 1430 1438 1731 1800 2920 2968 3012 3029 3137 3148 3161 3172 3179", "to_the_nearest_spectators_Å": ["H16–O(l) 2.10", "H4–O(l) 2.16", "O22–O(l) 2.47"], "structure_Å": "Ru1 0.00 0.00 2.44; C2 2.10 0.48 2.47; H3 2.88 1.19 1.39; H4 2.70 -0.43 2.56; C5 2.58 1.54 3.45; H6 2.49 1.16 4.48; H7 2.05 2.49 3.35; H8 3.66 1.73 3.29; C9 -0.25 0.88 4.46; H10 0.34 1.73 4.78; C11 0.06 -0.51 4.62; H12 0.96 -0.93 5.08; C13 -1.03 -1.26 4.09; H14 -1.10 -2.34 4.04; C15 -2.00 -0.35 3.58; H16 -2.92 -0.62 3.06; C17 -1.52 0.97 3.81; H18 -2.01 1.88 3.50; C19 0.55 -2.04 1.91; O20 0.81 -2.87 2.70; C21 0.03 1.79 1.54; O22 -0.22 2.89 2.07; Ru(s) 0.27 -1.47 0.05; Ru(s) -1.08 0.88 0.01; Ru(s) 1.58 0.86 0.35; Ru(s) 0.25 3.28 -0.04; O(l) -3.79 -0.68 1.15; O(l) 4.34 -0.61 1.18; O(l) 1.73 4.01 1.06"}}, "notes": ["In RPBE the reactant lies above the free molecule at this structure, so barriers and rates from that state mean little there."], "doubts": ["The barrier to getting through the layer from the gas has no estimate here, and may be what limits this step."], "run_times": ["a search for a fragment's layers with the learned potential PET-MAD (137 atoms): 3,325 s on 16 vCPUs (AMD EPYC).", "anneals by molecular dynamics, and relaxations with a learned potential, and not DFT (116 atoms): 103 s on one shared H100.", "relaxations with a learned potential, and not DFT (116 atoms): 1 s on one shared H100.", "rev-vdW-DF2 relaxation of a slab in our DFT code, 4 runs (116 atoms): 72 to 121 s each on 16 vCPUs (AMD EPYC).", "rev-vdW-DF2 single point on a slab in our DFT code, with a search for lower electronic states, 3 runs (116 atoms): 48 to 720 s each on 16 vCPUs (AMD EPYC).", "a search for a fragment's poses with the learned potential PET-MAD (122 atoms): 853 s on 16 vCPUs (AMD EPYC).", "a search for a step's saddles with the learned potential PET-MAD, 2 runs (122 to 138 atoms): 902 to 2,514 s each on 16 vCPUs (AMD EPYC).", "a search for a fragment's poses among spectators with the learned potential PET-MAD (138 atoms): 1,635 s on 16 vCPUs (Intel Xeon).", "rev-vdW-DF2 search for a saddle and its ends in our DFT code, with the learned potential PET-MAD choosing the steps (138 atoms): 5,809 s on 16 vCPUs (Intel Xeon).", "r²SCAN+rVV10 single point on a slab in our DFT code, with a search for lower electronic states, 2 runs (116 to 138 atoms): 282 to 2,162 s each on 16 vCPUs (AMD EPYC, Intel Xeon).", "optB88-vdW single point on a slab in our DFT code, with a search for lower electronic states, 2 runs (116 to 138 atoms): 92 to 285 s each on 16 vCPUs (AMD EPYC).", "RPBE single point on a slab in our DFT code, with a search for lower electronic states, 2 runs (116 to 138 atoms): 85 to 116 s each on 16 vCPUs (AMD EPYC).", "a run of our DFT code that needed more memory (138 atoms): 1,229 s on 16 vCPUs (AMD EPYC).", "rev-vdW-DF2 single point on a slab in our DFT code, with a search for lower electronic states (138 atoms): 547 s on 32 vCPUs (AMD EPYC).", "rev-vdW-DF2 force constants of an adsorbate by finite differences in our DFT code, 4 runs (138 atoms): 2,240 to 3,409 s each on 16 vCPUs (Intel Xeon)."]}